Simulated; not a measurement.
{"series": "Core levels after a step on α-cristobalite SiO₂(101) with 4.9 single silanols per nm²: first a precursor of Si binds at O–H and loses NMe₂ as HNMe₂; and in this step H₂O replaces the grafted group's NMe₂ with OH, releasing HNMe₂", "what_changes": "the rest of the precursor", "about": "These values are gathered from the members' own records, and the series may have further members that aren't given here. A pair of members is compared in the methods that have both. The methods disagree on it if two put it in opposite orders, each by more than any stated margin, and it's otherwise too close to tell if one is within that margin. Signs are counted likewise. A percentage is null where the mean size is within the margin. Agreement between methods doesn't show that they're right.", "quantities": [{"quantity": "Si 2p3/2 binding energy from the clean face's vacuum level, in eV", "methods_and_checks": ["Plane-wave PAW DFT in VASP 6.6.1, as the difference of total energies with and without a core hole, corrected on a surface for the hole's periodic images. Each functional takes the same structure, which r²SCAN+rVV10 in our DFT code relaxed, mostly from a learned potential's proposal. Each element's binding energies are tied to one measured line, so the functionals' agreement on their size shows little, and it's their changes between members that test them. The runs have a frozen core, and on our test molecules r²SCAN's 2p shifts of Al, Si, P and S were on average 6 to 7% larger than all-electron PySCF's, by up to 0.6 eV, and some metals' were off by as large a share or more. A small shift whose initial- and final-state parts nearly cancel can be off by a larger one. A member with unlike atoms of an element gives the sort that its note names. Unless the quantity names an element, that atom can be of another element from one member to the next, as the one that binds comes first. Outside metals each face has its own zero, its vacuum level, so a change of binding energy between faces includes that of their potentials, and spectra wouldn't show it as it stands. Members can differ in their site and coverage, and their own records have the known errors."], "members": [{"member": "SiH(NMe₂)₃", "note": "2p3/2 of Si in C2H8NOSi, bonded to H, O and N, and to O of the surface; its own record has a doubt; its sort is unchecked against measurements", "r²SCAN": 107.57, "HSE06": 107.62, "PBEsol": 107.42}, {"member": "SiMe₂(NMe₂)₂", "note": "2p3/2 of Si in C2H7OSi, bonded to O and 2 C, and to O of the surface; its sort is unchecked against measurements", "r²SCAN": 107.24, "HSE06": 107.28, "PBEsol": 107.14}], "agreement": {"margin": 0.1, "all methods": {"on_each_member's_sign": {"agree": 2, "disagree": 0}, "on_each_pair's_order": {"agree": 1, "disagree": 0}}, "HSE06 against r²SCAN": {"on_each_member's_sign": {"agree": 2, "disagree": 0}, "on_each_pair's_order": {"agree": 1, "disagree": 0}, "mean_difference": 0.045, "mean_absolute_difference_as_percent_of_the_mean_size": 0.0, "mean_absolute_difference_in_changes_between_members_as_percent_of_their_mean_size": 3.0}, "PBEsol against r²SCAN": {"on_each_member's_sign": {"agree": 2, "disagree": 0}, "on_each_pair's_order": {"agree": 1, "disagree": 0}, "mean_difference": -0.125, "mean_absolute_difference_as_percent_of_the_mean_size": 0.1, "mean_absolute_difference_in_changes_between_members_as_percent_of_their_mean_size": 15.2}}}, {"quantity": "O 1s binding energy from the clean face's vacuum level, in eV", "methods_and_checks": ["Plane-wave PAW DFT in VASP 6.6.1, as the difference of total energies with and without a core hole, corrected on a surface for the hole's periodic images. Each functional takes the same structure, which r²SCAN+rVV10 in our DFT code relaxed, mostly from a learned potential's proposal. Each element's binding energies are tied to one measured line, so the functionals' agreement on their size shows little, and it's their changes between members that test them. The runs have a frozen core, and on our test molecules r²SCAN's 2p shifts of Al, Si, P and S were on average 6 to 7% larger than all-electron PySCF's, by up to 0.6 eV, and some metals' were off by as large a share or more. A small shift whose initial- and final-state parts nearly cancel can be off by a larger one. A member with unlike atoms of an element gives the sort that its note names. Unless the quantity names an element, that atom can be of another element from one member to the next, as the one that binds comes first. Outside metals each face has its own zero, its vacuum level, so a change of binding energy between faces includes that of their potentials, and spectra wouldn't show it as it stands. Members can differ in their site and coverage, and their own records have the known errors."], "members": [{"member": "SiH(NMe₂)₃", "note": "1s of O in C2H8NOSi, bonded to H and Si; its own record has a doubt; its sort is unchecked against measurements", "r²SCAN": 538.36, "HSE06": 538.34, "PBEsol": 538.34}, {"member": "SiMe₂(NMe₂)₂", "note": "1s of O in C2H7OSi, bonded to H and Si; its sort is unchecked against measurements", "r²SCAN": 538.06, "HSE06": 538.04, "PBEsol": 538.04}], "agreement": {"margin": 0.1, "all methods": {"on_each_member's_sign": {"agree": 2, "disagree": 0}, "on_each_pair's_order": {"agree": 1, "disagree": 0}}, "HSE06 against r²SCAN": {"on_each_member's_sign": {"agree": 2, "disagree": 0}, "on_each_pair's_order": {"agree": 1, "disagree": 0}, "mean_difference": -0.02, "mean_absolute_difference_as_percent_of_the_mean_size": 0.0, "mean_absolute_difference_in_changes_between_members_as_percent_of_their_mean_size": 0.0}, "PBEsol against r²SCAN": {"on_each_member's_sign": {"agree": 2, "disagree": 0}, "on_each_pair's_order": {"agree": 1, "disagree": 0}, "mean_difference": -0.02, "mean_absolute_difference_as_percent_of_the_mean_size": 0.0, "mean_absolute_difference_in_changes_between_members_as_percent_of_their_mean_size": 0.0}}}, {"quantity": "C 1s binding energy from the clean face's vacuum level, in eV", "methods_and_checks": ["Plane-wave PAW DFT in VASP 6.6.1, as the difference of total energies with and without a core hole, corrected on a surface for the hole's periodic images. Each functional takes the same structure, which r²SCAN+rVV10 in our DFT code relaxed, mostly from a learned potential's proposal. Each element's binding energies are tied to one measured line, so the functionals' agreement on their size shows little, and it's their changes between members that test them. The runs have a frozen core, and on our test molecules r²SCAN's 2p shifts of Al, Si, P and S were on average 6 to 7% larger than all-electron PySCF's, by up to 0.6 eV, and some metals' were off by as large a share or more. A small shift whose initial- and final-state parts nearly cancel can be off by a larger one. A member with unlike atoms of an element gives the sort that its note names. Unless the quantity names an element, that atom can be of another element from one member to the next, as the one that binds comes first. Outside metals each face has its own zero, its vacuum level, so a change of binding energy between faces includes that of their potentials, and spectra wouldn't show it as it stands. Members can differ in their site and coverage, and their own records have the known errors."], "members": [{"member": "SiH(NMe₂)₃", "note": "1s of C in C2H8NOSi, bonded to 3 H and N; its own record has a doubt; its sort is unchecked against measurements", "r²SCAN": 291.29, "HSE06": 291.31, "PBEsol": 291.24}, {"member": "SiMe₂(NMe₂)₂", "note": "1s of C in C2H7OSi, bonded to 3 H and Si; its sort is unchecked against measurements", "r²SCAN": 289.92, "HSE06": 289.96, "PBEsol": 289.96}], "agreement": {"margin": 0.1, "all methods": {"on_each_member's_sign": {"agree": 2, "disagree": 0}, "on_each_pair's_order": {"agree": 1, "disagree": 0}}, "HSE06 against r²SCAN": {"on_each_member's_sign": {"agree": 2, "disagree": 0}, "on_each_pair's_order": {"agree": 1, "disagree": 0}, "mean_difference": 0.03, "mean_absolute_difference_as_percent_of_the_mean_size": 0.0, "mean_absolute_difference_in_changes_between_members_as_percent_of_their_mean_size": 1.5}, "PBEsol against r²SCAN": {"on_each_member's_sign": {"agree": 2, "disagree": 0}, "on_each_pair's_order": {"agree": 1, "disagree": 0}, "mean_difference": -0.005, "mean_absolute_difference_as_percent_of_the_mean_size": 0.0, "mean_absolute_difference_in_changes_between_members_as_percent_of_their_mean_size": 6.6}}}, {"quantity": "shift from the substrate's own line, of a surface atom that the species has changed, in eV", "methods_and_checks": ["Plane-wave PAW DFT in VASP 6.6.1, as the difference of total energies with and without a core hole, corrected on a surface for the hole's periodic images. Each functional takes the same structure, which r²SCAN+rVV10 in our DFT code relaxed, mostly from a learned potential's proposal. Each element's binding energies are tied to one measured line, so the functionals' agreement on their size shows little, and it's their changes between members that test them. The runs have a frozen core, and on our test molecules r²SCAN's 2p shifts of Al, Si, P and S were on average 6 to 7% larger than all-electron PySCF's, by up to 0.6 eV, and some metals' were off by as large a share or more. A small shift whose initial- and final-state parts nearly cancel can be off by a larger one. A member with unlike atoms of an element gives the sort that its note names. Unless the quantity names an element, that atom can be of another element from one member to the next, as the one that binds comes first. Outside metals each face has its own zero, its vacuum level, so a change of binding energy between faces includes that of their potentials, and spectra wouldn't show it as it stands. Members can differ in their site and coverage, and their own records have the known errors."], "members": [{"member": "SiH(NMe₂)₃", "note": "1s of surface O bonded to Si, and to Si of the species; its own record has a doubt; its sort is unchecked against measurements", "r²SCAN": -0.15, "HSE06": -0.17, "PBEsol": -0.12}, {"member": "SiMe₂(NMe₂)₂", "note": "1s of surface O bonded to Si, and to Si of the species; its sort is unchecked against measurements", "r²SCAN": -0.35, "HSE06": -0.38, "PBEsol": -0.32}], "agreement": {"margin": 0.1, "all methods": {"on_each_member's_sign": {"agree": 2, "disagree": 0}, "on_each_pair's_order": {"agree": 1, "disagree": 0}}, "HSE06 against r²SCAN": {"on_each_member's_sign": {"agree": 2, "disagree": 0}, "on_each_pair's_order": {"agree": 1, "disagree": 0}, "mean_difference": -0.025, "mean_absolute_difference_as_percent_of_the_mean_size": 10.0, "mean_absolute_difference_in_changes_between_members_as_percent_of_their_mean_size": 5.0}, "PBEsol against r²SCAN": {"on_each_member's_sign": {"agree": 2, "disagree": 0}, "on_each_pair's_order": {"agree": 1, "disagree": 0}, "mean_difference": 0.03, "mean_absolute_difference_as_percent_of_the_mean_size": 12.0, "mean_absolute_difference_in_changes_between_members_as_percent_of_their_mean_size": 0.0}}}]}